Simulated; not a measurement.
{"formula": "CaPd3S4", "space_group": "Pm-3n", "property": "band gap", "method": {"name": "HSE06, without phonons or spin–orbit coupling", "program": "dft", "known_error": "In our tests HSE06 closed several narrow gaps, of up to 0.3 eV, and an optical one of 0.75 eV. A zero can also be false where the real crystal has a lower symmetry."}, "notes": ["The calculation keeps the crystal's symmetry, so it could miss a gap that needs orbitals or charges to order, or atoms to pair."], "caution": "The crystal's structure or ground state is in some doubt; see the notes after the results.", "structure": {"cell": {"a": 6.662}, "sites": [["Ca", "2a", 0, 0, 0], ["Pd", "6c", 0.25, 0, 0.5], ["S", "8e", 0.25, 0.25, 0.25]], "relaxed_in": "r²SCAN", "starting_structure": "a calculated one from the Open Quantum Materials Database"}, "values": {"band_gap_eV": 0.0}, "ground_state": {"method": "r²SCAN", "program": "dft", "energy_above_hull_meV_per_atom": 31, "band_gap_eV": 0.0, "magnetic_order": "none"}, "notes_on_the_results": {"notes": ["The bands touch, cross or nearly do, so any gap is under 0.05 eV.", "The band edges aren't followed once the gap has closed, so how far the bands overlap or have crossed is unknown.", "The remaining notes are on the crystal's structure and ground state.", "The ground state's bands, in r²SCAN, touch or overlap only slightly, and that functional can close a real gap."]}, "run_times": {"this_property": ["HSE06 single point with band energies (16 atoms, 54 k-points, bands at 5 k-points): 34 s on 16 vCPUs (AMD EPYC).", "HSE06 single point (16 atoms, 54 k-points): 20 s on 16 vCPUs (AMD EPYC).", "Together these used 14 vCPU-minutes."]}}